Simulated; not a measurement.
{"formula": "Co2ZnAl3", "space_group": "P4/mmm", "property": "optical response and colour of a metal", "method": {"name": "r²SCAN", "program": "dft", "known_error": "In our tests on 21 metals, its reflectance near 633 nm missed the measured one by 4 percentage points in the median, but by 19 to 28 in copper, TiN and AuAl₂, and in an earlier test by 38 in VN."}, "notes": ["The spectrum is that of independent particles, without local fields or spin–orbit coupling. The free electrons' damping isn't calculated, but taken as 0.1 eV. The transitions between bands are smeared by 0.1 eV, and their lifetimes, which would smooth peaks and dips, are left out.", "A reflectance is a flat surface's at normal incidence, and the colour is that of its mirror reflection in daylight. They and ε are means over polarisations. The film is free-standing and has that mean ε, and the sunlight is AM1.5G. The sphere is far smaller than the wavelength, and a value for a range is a mean over photon energy.", "These are the figures of the magnetic order that is given, and can change much with that order. The plasma energy and colour can be far off if the moments are false.", "The lowest plasmon is taken as the first energy at which ε₁ rises through zero with an ε₂ under 2, or under 5 if that zero is sharp. The strongest peak of energy loss can lie far higher. Over 8 eV ε₁ often grazes zero, so the plasmon can be many eV wide, and another zero could have counted. Its energy hasn't been tested against measurement.", "The remaining notes are on the crystal's structure and ground state.", "r²SCAN puts the magnetic metals Cr, Fe and Co too low in energy beside many of their compounds, so one that has been made can seem unstable, most of all where that element is among its competing phases.", "r²SCAN can give a metal moments that are too large, or that the real one lacks, and can choose the wrong order."], "values": {"unscreened_plasma_energy_of_free_electrons_eV": 3.91, "least_unscreened_plasma_energy_over_polarisations_eV": 2.2, "polarisation_of_plasmon_and_onset": "across c", "lowest_plasmon_eV": 18.64, "interband_onset_eV": null, "reflectance_percent": {"450 nm": 50, "550 nm": 55, "633 nm": 56, "650 nm": 57}, "permittivity_at_633_nm": {"ε1": -1.8, "ε2": 22}, "interband_ε2": {"0.5 eV": 50, "0.75 eV": 35, "1 eV": 41, "1.25 eV": 41, "1.5 eV": 32, "2 eV": 21, "3 eV": 14, "5 eV": 12}, "plasmonic_quality_−ε1/ε2_at_633_nm": 0.08, "colour_CIELAB": {"L*": 79, "a*": -1, "b*": 4, "C*": 4}, "sunlight_absorbed_by_an_opaque_piece_percent": 40, "daylight_through_a_10_nm_film_percent": 22, "width_of_hyperbolic_range_eV": 0.0, "absorption_of_a_small_sphere_in_water_um2_per_um3": {"400 to 700 nm": 15, "700 to 1350 nm": 4.1}, "mean_interband_ε2_from_800_to_2500_nm": 39}, "structure": {"cell": {"a": 2.915, "c": 8.833}, "sites": [["Co", "2g", 0, 0, 0.3369], ["Zn", "1a", 0, 0, 0], ["Al", "1d", 0.5, 0.5, 0.5], ["Al", "2h", 0.5, 0.5, 0.1936]], "relaxed_in": "r²SCAN", "starting_structure": "a calculated one from the Alexandria database"}, "ground_state": {"method": "r²SCAN", "program": "dft", "energy_above_hull_meV_per_atom": 52, "magnetic_order": "antiferromagnetic"}, "notes_on_the_results": {"notes": ["The free electrons' plasma energy is 3.91 eV (4.5 across c and 2.2 along c). The plasmon is given for light polarised across c, where the crystal conducts best. That polarisation's ε₁ first rises through zero at 0.91 eV, but with an ε₂ of 40 that is too damped to count as a plasmon. The lowest zero that is sharp, or has little loss, is the plasmon at 18.64 eV.", "Up to 8 eV, the mean ε₂ of the transitions between bands has a local peak of 45 at 1.1 eV. For light polarised across c, the ε₂ of the transitions between bands is already over 1 at 0.3 eV, the lowest energy that is looked at, so no onset is given. A clear window, in which it stays under 1 just above the plasmon, is looked for only where the plasmon lies under 5 eV.", "At 633 nm, depending on the polarisation, it reflects 53% across c and 62% along c, a contrast of 9 points.", "Between 0.5 and 5 eV, a small sphere of it in water absorbs with its most prominent peak at 4.44 eV, where its cross-section for each volume is 42 μm² per μm³ and ε is −0.69 + 9.8i for the polarisation that absorbs most. The sphere's plasmon needs ε₁ near −3.5 and a small ε₂.", "From 1.07 eV to 1.60 eV, ε₁ is negative for one polarisation and positive for another, and that is the widest of several such stretches. But to count as hyperbolic it has to be larger in size than ε₂ in both, and no such range is 0.05 eV wide. Within that stretch it comes nearest at 1.35 eV, where ε is −14 + 33i across c and 18 + 44i along c."]}, "run_times": {"this_property": ["r²SCAN single point with independent-particle optics (12 atoms, 576 k-points, 288-point k-mesh for the optics, 125 bands, k·p interpolation between the k-points, spin-polarised): 65 s on 16 vCPUs (AMD EPYC)."]}}